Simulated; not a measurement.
{"formula": "K3Pu(PO4)2", "space_group": "P2_1/m", "property": "magnetic ground state among collinear orders", "method": {"name": "r²SCAN+U (U = 1 eV on Pu)", "program": "dft", "known_error": "Our tests don't give its error for the magnetic order of a compound of Np or Pu, and it can choose the wrong order, or give one to a crystal that really has none."}, "notes": ["The moments are spins alone, and a site's is that within a sphere whose radius is about 0.4 of its atom's shortest bond.", "The values with spin–orbit coupling rest on a further run, with no atom moved and the spins started along c. All the others leave it out. A small change in an actinide's spin doesn't show that the coupling matters little.", "The moments on plutonium are the spins alone, without the orbital moment, which opposes the spin and is usually as large or larger. The real moments on plutonium, and their order, may be quite different, or they may vanish. With five 5f electrons plutonium's real moment is about 1 μB at most, and with six it is zero, so a larger spin here doesn't mean a larger real moment.", "With spin–orbit coupling a gap in r²SCAN+U is usually too narrow, so it needn't be nearer the real one than the gap without."], "caution": "Some of these results are doubtful; see the notes after them.", "structure": {"cell": {"a": 7.445, "b": 5.635, "c": 9.591, "beta": 90.76}, "sites": [["K", "2e", 0.0097, 0.25, 0.1907], ["K", "2e", 0.3003, 0.25, 0.9159], ["K", "2e", 0.8618, 0.25, 0.5929], ["Pu", "2e", 0.5103, 0.25, 0.2903], ["P", "2e", 0.3043, 0.25, 0.5724], ["P", "2e", 0.7385, 0.25, 0.9133], ["O", "2e", 0.2167, 0.25, 0.4253], ["O", "2e", 0.5094, 0.25, 0.5536], ["O", "2e", 0.6809, 0.25, 0.0681], ["O", "2e", 0.9421, 0.25, 0.8999], ["O", "4f", 0.2461, 0.0262, 0.6537], ["O", "4f", 0.3411, 0.5262, 0.1584]], "relaxed_in": "r²SCAN+U (U = 1 eV on Pu)", "starting_structure": "a guess, made by putting other elements into another crystal's structure, and relaxing or resizing it with learned potentials"}, "values": {"magnetic_order": "ferromagnetic", "kind_of_order_is_decided_in_this_method": false, "net_moment_μB_per_formula_unit": 5.0, "magnetisation_T": 0.29, "site_moments_μB": {"Pu": 4.46}, "with_spin_orbit": {"sizes_of_spin_moments_μB": {"Pu": 4.31}, "net_spin_moment_μB_per_formula_unit": 4.86}, "without_it_on_the_same_k_points": {"sizes_of_spin_moments_μB": {"Pu": 4.46}, "net_spin_moment_μB_per_formula_unit": 5.0}, "list_of_orders": [{"order": "parallel spins", "energy_meV_per_magnetic_atom": 0}, {"order": "spins opposed in none of the Pu–Pu pairs at 4.91 Å, none at 6.24 Å and all at 7.45 Å", "energy_meV_per_magnetic_atom": 0.0}, {"order": "spins opposed in half of the Pu–Pu pairs at 4.91 Å, half at 6.24 Å and none at 7.45 Å", "energy_meV_per_magnetic_atom": 0.2}, {"order": "spins opposed in half of the Pu–Pu pairs at 4.91 Å, half at 6.24 Å and all at 7.45 Å", "energy_meV_per_magnetic_atom": 0.2}, {"order": "spins opposed in all of the Pu–Pu pairs at 4.91 Å, none at 6.24 Å and none at 7.45 Å", "energy_meV_per_magnetic_atom": 0.4}]}, "ground_state": {"method": "r²SCAN+U", "program": "dft", "energy_above_hull_meV_per_atom": 0}, "notes_on_the_results": {"notes": ["By their coarse meshes of k-points, the list's energies can be several meV off.", "The lowest orders that were compared lie within 1 meV per magnetic atom of each other, so in this method the crystal would order only below about 10 K, if at all, unless other pairs of spins couple more strongly.", "The magnetic order is undecided, since the lowest states are too close to rank with confidence. One of them has opposed spins and no net moment, and the values are for another.", "This is the lowest state found from ten collinear starts. The list's distances and energies, per Pu, are from rougher runs with fewer k-points, on the structure relaxed from parallel spins. With the full k-points, and relaxed only where that promised a gain, the best other state lies within 0.1 meV per Pu of it. In the rougher runs, an opposed order at +0.2 meV per Pu has a gap in r²SCAN+U that is 0.06 eV wider than parallel spins'. The list leaves out further states, from +0.2 up.", "The electrons with a U may settle in several states, and this is the lowest that a search found in this cell."]}}